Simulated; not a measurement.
{"material": "amorphous SiO₂/largely crystalline HfO₂ with an oxide layer of 75% Lu and 25% La", "family": "dipole layers between amorphous silica and largely crystalline hafnia", "design": {"dopant": "La", "codopant": "Lu", "share": 75}, "added_cations_1e14_per_cm2": {"La": 1.81, "Lu": 5.44}, "method": "Learned potentials made this structure. NEP89 quenched the two films, and PET-MAD relaxed them, and then, with every mass set to 25 u, melted the middle of the stack at 5000 K, held it at 3200 K for 4.5 ps, cooled it to 1400 K in 9 ps and then to 100 K, and relaxed it. r²SCAN at 500 eV (PAW, Γ point, dipole correction) then relaxed it for up to 12 steps, towards 0.12 eV/Å. Atoms tagged 0 stayed where the potentials put them, and those tagged 2 moved as one body. The undoped stacks' and crystalline oxides' values were calculated beforehand in the DFT code, with the same PAW files. A threshold shift is the vacuum step of a blank, which is the same stack with a layer of HfO₂, less this stack's.", "check_against_measurements": "This method missed its check: for six elements, differences between mean shifts were 0.32 V off, where 0.25 was allowed and predicting no change gives 0.44. That supports a large change's direction, and not its size. The other quantities are unchecked. No measured shift was compared for Lu.", "limits": "There is no silicon channel, gate metal or fixed charge, and the layer was put at the interface by hand. The potentials have no explicit long-range electrostatics. PET-MAD's energies favour large dipoles more than r²SCAN's do, so it probably exaggerates differences between layers. The slab's free faces can set its gap. The melt's height is fixed by an assumed volume for each oxide, which the added thickness mostly repeats.", "note": "This is one small glass. Its step scatters from glass to glass by 0.6 to 1.2 V, depending on the layer, so only the mean of many is a prediction. A state's shares are as the DFT code divides it among the atoms, and another division would give other shares.", "zero_of_the_shifts": "The blank only adds HfO₂ to HfO₂, which should shift nothing, yet its vacuum step lies 0.26 ± 0.05 V from that of the stack with no layer, for an unknown cause. So the zero of these shifts is unsure by about that much, and those from the blank were mostly more negative than the measured ones.", "threshold_shift_of_all_cells_V": {"mean": -0.294, "standard_error": 0.073, "cells": 128, "mean_from_the_stack_with_no_layer": -0.029}, "r2SCAN": {"vacuum_step_hafnia_less_silica_eV": -2.323, "slab_gap_eV": 3.574, "highest_filled_state_shares": {"O": 0.85, "Si": 0.03, "Hf": 0.0, "La": 0.01, "Lu": 0.12}, "lowest_empty_state_shares": {"O": 0.42, "Si": 0.0, "Hf": 0.41, "La": 0.06, "Lu": 0.11}, "threshold_shift_V": 1.316, "largest_force_left_eV_per_angstrom": 0.056, "dopants": {"La": {"effective_coordination_number": 5.75, "oxygen_bond_angstrom": 2.484, "share_of_its_oxygens_on_Si": 0.27, "share_of_its_oxygens_on_Hf": 0.67}, "Lu": {"effective_coordination_number": 4.73, "oxygen_bond_angstrom": 2.179, "share_of_its_oxygens_on_Si": 0.54, "share_of_its_oxygens_on_Hf": 0.54}}, "Si_O_Si_bridges": 41, "oxygens_on_one_Si": 14, "O_O_bonds": 0}, "structure_from_the_learned_potentials": {"cell_angstrom": [10.5, 10.5, 29.0], "elements": "O Si O Si O O O O O O Si O Si O O O O Si O Si O O O Si O O Si O O O O Si Si Si O O Si O Si O O O O O O O Si Si Si O Si O Si Si O Si O O O O Si O Si Si O O O O O O Si O O Hf O O Hf Hf Hf Hf O Hf O O Hf O Hf Hf Hf Hf O Hf O O O Hf O O Hf Hf O O O O O O O O O O O Hf Hf O O O O O Hf O Hf Hf O Hf Hf O O O Hf O O O O O O O Hf O O O O O O O La O Lu O Lu Lu O O Lu Lu O O O O O La Lu O O O", "tags": "01110011101001001010010001100110000011100011000111010000011110111111101121121222211212222111122112211222212212121121222121121112222112111112121111111111111111111111", "positions_angstrom": [[3.092, 1.121, 7.539], [8.365, 0.435, 11.514], [5.474, 5.804, 9.544], [6.948, 8.289, 10.946], [2.183, 6.984, 5.748], [3.866, 6.94, 7.789], [1.639, 2.464, 9.23], [7.718, 9.405, 11.853], [1.573, 1.584, 13.675], [9.058, 6.115, 8.457], [10.48, 6.379, 9.217], [5.565, 9.463, 7.381], [1.804, 0.98, 8.505], [2.998, 5.837, 10.196], [3.583, 2.873, 5.725], [0.832, 9.074, 6.387], [7.443, 6.73, 11.126], [8.568, 6.41, 6.947], [1.944, 10.299, 9.549], [7.041, 9.083, 7.943], [3.903, 4.361, 8.022], [5.378, 8.281, 11.238], [1.005, 6.893, 8.06], [4.42, 4.039, 6.508], [9.868, 6.897, 6.058], [4.944, 7.768, 16.452], [4.284, 8.728, 12.314], [9.535, 0.22, 5.379], [8.294, 2.97, 8.008], [7.646, 1.438, 10.388], [7.177, 8.871, 9.485], [8.001, 0.454, 5.911], [0.483, 0.132, 6.113], [3.167, 1.306, 5.934], [6.786, 10.088, 5.173], [8.024, 4.979, 6.324], [2.589, 6.301, 11.688], [2.926, 7.922, 11.815], [6.491, 5.35, 10.736], [7.524, 7.674, 7.189], [7.779, 2.079, 5.733], [0.487, 0.898, 7.56], [10.358, 7.534, 10.355], [7.425, 4.134, 10.198], [7.997, 10.326, 7.44], [5.934, 3.531, 6.715], [3.774, 6.914, 6.144], [0.959, 2.987, 13.202], [0.723, 3.396, 10.16], [7.383, 3.632, 14.042], [7.532, 3.424, 6.656], [3.36, 5.581, 12.963], [3.947, 5.738, 8.895], [5.308, 9.598, 5.784], [4.627, 8.132, 5.433], [0.841, 7.464, 6.536], [4.285, 0.281, 5.367], [3.976, 10.283, 12.348], [5.772, 4.894, 12.07], [8.084, 1.118, 13.02], [8.464, 2.444, 13.866], [4.343, 5.45, 5.68], [8.224, 2.829, 9.655], [4.898, 8.904, 15.257], [0.566, 8.905, 13.14], [1.36, 3.312, 11.665], [9.715, 2.845, 10.225], [1.078, 6.04, 12.083], [4.849, 8.199, 13.781], [1.712, 0.873, 5.302], [2.336, 5.534, 14.301], [3.586, 5.379, 15.359], [3.623, 3.099, 21.82], [4.576, 5.625, 17.057], [7.802, 10.161, 17.866], [8.824, 8.346, 23.774], [1.253, 8.007, 18.838], [10.121, 3.094, 23.403], [2.209, 8.347, 22.302], [4.873, 3.095, 23.404], [6.344, 10.095, 22.012], [6.225, 8.73, 17.862], [8.044, 7.559, 17.496], [8.873, 6.594, 21.817], [8.68, 10.367, 19.663], [8.823, 1.348, 23.774], [10.12, 6.594, 23.402], [10.122, 10.094, 23.403], [7.458, 1.345, 22.299], [7.94, 4.093, 16.134], [0.958, 7.708, 16.931], [3.157, 3.238, 19.44], [6.858, 2.974, 17.707], [8.873, 10.094, 21.817], [3.575, 8.348, 23.778], [0.921, 0.794, 18.193], [2.66, 8.271, 20.254], [3.574, 4.851, 23.778], [2.208, 4.848, 22.303], [4.364, 6.734, 19.9], [4.773, 1.857, 19.373], [0.765, 4.845, 23.825], [3.574, 1.348, 23.777], [8.824, 4.846, 23.775], [1.096, 6.597, 22.014], [6.299, 9.693, 15.638], [8.874, 3.095, 21.816], [6.017, 8.344, 23.822], [4.068, 3.697, 17.581], [6.346, 3.094, 22.014], [9.098, 5.524, 15.185], [4.872, 10.094, 23.404], [9.654, 6.8, 16.601], [7.749, 8.42, 20.066], [6.016, 1.344, 23.825], [9.825, 1.519, 19.194], [1.095, 3.095, 22.015], [1.095, 10.097, 22.014], [7.459, 4.845, 22.299], [7.387, 1.42, 20.221], [2.208, 1.346, 22.303], [8.157, 6.574, 19.322], [10.182, 6.693, 19.072], [7.458, 8.345, 22.299], [3.828, 10.277, 19.567], [1.97, 4.668, 20.207], [2.379, 1.293, 20.124], [3.623, 10.096, 21.819], [4.872, 6.594, 23.403], [6.344, 6.594, 22.012], [3.624, 6.598, 21.818], [7.681, 4.731, 20.152], [8.553, 2.04, 15.481], [0.766, 8.345, 23.826], [4.763, 2.402, 14.853], [3.212, 6.516, 18.333], [6.356, 3.144, 19.658], [4.846, 4.606, 19.918], [0.208, 0.155, 16.43], [0.766, 1.344, 23.827], [5.108, 8.638, 19.646], [6.016, 4.844, 23.825], [5.0, 10.397, 17.859], [10.485, 9.535, 19.178], [9.844, 7.007, 13.028], [0.549, 4.925, 9.661], [1.189, 8.987, 15.165], [6.011, 6.56, 18.573], [3.501, 0.996, 13.925], [5.303, 4.372, 13.997], [1.554, 4.123, 14.22], [1.389, 6.772, 14.638], [0.889, 9.316, 11.015], [8.572, 10.293, 15.878], [3.5, 9.817, 15.259], [6.199, 5.029, 15.934], [9.842, 3.071, 13.326], [8.927, 4.961, 17.716], [1.495, 2.763, 18.228], [10.272, 3.803, 19.609], [5.144, 1.898, 16.966], [9.458, 8.379, 15.285], [9.878, 0.193, 11.166], [2.384, 9.854, 18.23]]}, "structure_after_r2SCAN": {"cell_angstrom": [10.5, 10.5, 29.0], "elements": "O Si O Si O O O O O O Si O Si O O O O Si O Si O O O Si O O Si O O O O Si Si Si O O Si O Si O O O O O O O Si Si Si O Si O Si Si O Si O O O O Si O Si Si O O O O O O Si O O Hf O O Hf Hf Hf Hf O Hf O O Hf O Hf Hf Hf Hf O Hf O O O Hf O O Hf Hf O O O O O O O O O O O Hf Hf O O O O O Hf O Hf Hf O Hf Hf O O O Hf O O O O O O O Hf O O O O O O O La O Lu O Lu Lu O O Lu Lu O O O O O La Lu O O O", "tags": "01110011101001001010010001100110000011100011000111010000011110111111101121121222211212222111122112211222212212121121222121121112222112111112121111111111111111111111", "positions_angstrom": [[3.092, 1.121, 7.539], [8.18, 0.435, 11.49], [5.478, 5.836, 9.493], [6.784, 8.319, 10.915], [2.183, 6.984, 5.748], [3.866, 6.94, 7.789], [1.636, 2.457, 9.232], [7.431, 9.469, 11.87], [1.267, 1.535, 13.662], [9.058, 6.115, 8.457], [10.478, 6.344, 9.193], [5.565, 9.463, 7.381], [1.804, 0.98, 8.505], [2.958, 5.76, 10.167], [3.583, 2.873, 5.725], [0.832, 9.074, 6.387], [7.33, 6.781, 11.172], [8.568, 6.41, 6.947], [1.934, 10.303, 9.548], [7.041, 9.083, 7.943], [3.903, 4.361, 8.022], [5.19, 8.283, 11.051], [1.005, 6.893, 8.06], [4.42, 4.039, 6.508], [9.868, 6.897, 6.058], [4.627, 7.856, 16.28], [4.075, 8.709, 12.122], [9.535, 0.22, 5.379], [8.294, 2.97, 8.008], [7.508, 1.505, 10.402], [7.193, 8.872, 9.486], [8.001, 0.454, 5.911], [0.483, 0.132, 6.113], [3.167, 1.306, 5.934], [6.786, 10.088, 5.173], [8.024, 4.979, 6.324], [2.432, 6.24, 11.608], [2.729, 7.867, 11.682], [6.443, 5.375, 10.711], [7.524, 7.674, 7.189], [7.779, 2.079, 5.733], [0.487, 0.898, 7.56], [10.329, 7.472, 10.351], [7.443, 4.195, 10.214], [7.997, 10.326, 7.44], [5.934, 3.531, 6.715], [3.774, 6.914, 6.144], [0.736, 2.972, 13.169], [0.675, 3.355, 10.138], [7.12, 3.653, 13.909], [7.532, 3.424, 6.656], [3.191, 5.562, 12.911], [3.947, 5.738, 8.895], [5.308, 9.598, 5.784], [4.627, 8.132, 5.433], [0.841, 7.464, 6.536], [4.285, 0.281, 5.367], [3.711, 10.252, 12.137], [5.619, 4.924, 11.977], [7.966, 1.101, 13.031], [8.252, 2.511, 13.787], [4.343, 5.45, 5.68], [8.177, 2.849, 9.653], [4.629, 8.944, 15.049], [0.398, 8.9, 13.007], [1.276, 3.242, 11.662], [9.673, 2.796, 10.211], [0.95, 5.918, 12.082], [4.642, 8.206, 13.593], [1.712, 0.873, 5.302], [2.052, 5.553, 14.182], [3.282, 5.454, 15.272], [3.264, 3.262, 21.615], [4.277, 5.704, 16.926], [7.476, 10.294, 17.65], [8.465, 8.509, 23.57], [0.902, 8.146, 18.655], [9.762, 3.257, 23.198], [1.85, 8.51, 22.097], [4.514, 3.258, 23.199], [5.985, 10.258, 21.808], [5.9, 8.86, 17.671], [7.715, 7.692, 17.291], [8.514, 6.757, 21.612], [8.332, 10.522, 19.445], [8.465, 1.511, 23.57], [9.762, 6.757, 23.198], [9.763, 10.257, 23.199], [7.099, 1.508, 22.094], [7.655, 4.192, 15.992], [0.622, 7.858, 16.761], [2.795, 3.369, 19.224], [6.532, 3.101, 17.542], [8.514, 10.257, 21.612], [3.216, 8.511, 23.573], [0.568, 0.922, 17.992], [2.31, 8.427, 20.06], [3.215, 5.014, 23.574], [1.849, 5.011, 22.098], [4.013, 6.908, 19.706], [4.417, 1.99, 19.223], [0.406, 5.008, 23.62], [3.215, 1.511, 23.572], [8.465, 5.01, 23.57], [0.737, 6.76, 21.809], [6.01, 9.749, 15.44], [8.516, 3.258, 21.611], [5.658, 8.507, 23.618], [3.722, 3.759, 17.378], [5.987, 3.257, 21.809], [8.798, 5.614, 15.023], [4.513, 10.257, 23.199], [9.334, 6.93, 16.412], [7.393, 8.582, 19.859], [5.658, 1.508, 23.62], [9.46, 1.668, 18.967], [0.736, 3.258, 21.81], [0.736, 10.26, 21.81], [7.1, 5.008, 22.094], [7.037, 1.567, 20.024], [1.849, 1.509, 22.098], [7.804, 6.724, 19.13], [9.833, 6.855, 18.887], [7.099, 8.508, 22.095], [3.491, 10.44, 19.353], [1.614, 4.81, 20.001], [2.006, 1.44, 19.925], [3.264, 10.259, 21.614], [4.513, 6.757, 23.198], [5.986, 6.758, 21.807], [3.265, 6.761, 21.614], [7.309, 4.883, 19.956], [8.33, 2.16, 15.409], [0.407, 8.508, 23.622], [4.493, 2.438, 14.659], [2.884, 6.651, 18.144], [6.002, 3.28, 19.471], [4.478, 4.762, 19.654], [-0.123, 0.23, 16.25], [0.407, 1.507, 23.622], [4.754, 8.806, 19.446], [5.658, 5.007, 23.62], [4.67, 10.542, 17.65], [10.155, 9.692, 19.012], [9.64, 6.998, 12.888], [0.525, 4.884, 9.633], [0.943, 9.095, 15.007], [5.69, 6.728, 18.415], [3.254, 1.037, 13.668], [5.024, 4.434, 13.876], [1.346, 4.095, 14.184], [1.102, 6.786, 14.549], [0.769, 9.322, 10.933], [8.265, 10.371, 15.64], [3.241, 9.861, 15.013], [5.906, 5.118, 15.789], [9.62, 3.14, 13.217], [8.595, 5.101, 17.564], [1.138, 2.897, 18.016], [9.925, 3.939, 19.391], [4.843, 2.009, 16.755], [9.167, 8.455, 15.067], [9.66, 0.111, 11.082], [2.052, 10.006, 18.018]]}, "run_times": ["melt and quench of 2 cells with the learned potential PET-MAD, 64 runs (164 atoms): 2,063 to 4,478 s each on 4 vCPUs (AMD EPYC, Intel Xeon).", "r²SCAN relaxation, 128 runs (164 atoms): 134 to 1,118 s each on 16 vCPUs (AMD EPYC, Intel Xeon).", "HSE06 single point, 4 runs (164 atoms): 460 to 933 s each on 16 vCPUs (AMD EPYC, Intel Xeon)."]}